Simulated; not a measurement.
{"series": "on bare Mo(110): BL₃ dissociates at its bond to L", "what_changes": "the ligand L", "about": "These values are gathered from the members' own records, and the series may have further members that aren't given here. A pair of members is compared in the methods that have both. The methods disagree on it if two put it in opposite orders, each by more than any stated margin, and it's otherwise too close to tell if one is within that margin. Signs are counted likewise. A percentage is null where the mean size is within the margin. Agreement between methods doesn't show that they're right.", "quantities": [{"quantity": "the barrier from the lowest earlier minimum on the surface to the saddle, in eV", "methods_and_checks": ["Plane-wave PAW DFT on slabs in the DFT code, with no zero-point terms. A learned potential proposed the structures, r²SCAN+rVV10 converged them, and any other method is a single point on those. This sort of step missed our check against measurements. Against 10 barriers from the gas to the dissociation of H₂, CH₄ and NH₃ on elemental metals, derived from experiments, r²SCAN+rVV10 was off by 0.34 eV on average (55% of their mean size), and too low in 9. Of 24 differences over 0.3 eV between those cases, r²SCAN+rVV10 had the right sign in 24, and was off by 0.26 eV (35%) on average. Most of the references are for a rigid face, where ours relaxes. That of H₂ on Ru is on the way in from the gas, where ours is a later saddle. No precursor was checked. RPBE has no dispersion term, so can put a state that dispersion binds, as it does a large adsorbed molecule, far too high. The methods' agreement is therefore also counted without it."], "members": [{"member": "Cl", "r²SCAN+rVV10": 0.07, "rev-vdW-DF2": 0.08, "RPBE": 0.11}, {"member": "H (monomer)", "r²SCAN+rVV10": 0.35, "rev-vdW-DF2": 0.39, "RPBE": 0.35}], "agreement": {"margin": 0.03, "all methods but RPBE": {"on_each_member's_sign": {"agree": 2, "disagree": 0}, "on_each_pair's_order": {"agree": 1, "disagree": 0}}, "all methods": {"on_each_member's_sign": {"agree": 2, "disagree": 0}, "on_each_pair's_order": {"agree": 1, "disagree": 0}}, "rev-vdW-DF2 against r²SCAN+rVV10": {"on_each_member's_sign": {"agree": 2, "disagree": 0}, "on_each_pair's_order": {"agree": 1, "disagree": 0}, "mean_difference": 0.025, "mean_absolute_difference_as_percent_of_the_mean_size": 11.9, "mean_absolute_difference_in_changes_between_members_as_percent_of_their_mean_size": 10.7}, "RPBE against r²SCAN+rVV10": {"on_each_member's_sign": {"agree": 2, "disagree": 0}, "on_each_pair's_order": {"agree": 1, "disagree": 0}, "mean_difference": 0.02, "mean_absolute_difference_as_percent_of_the_mean_size": 9.5, "mean_absolute_difference_in_changes_between_members_as_percent_of_their_mean_size": 14.3}}}, {"quantity": "the largest rise on the whole way from the reactants to the products, any desorption included, in eV", "methods_and_checks": ["Plane-wave PAW DFT on slabs in the DFT code, with no zero-point terms. A learned potential proposed the structures, r²SCAN+rVV10 converged them, and any other method is a single point on those. This sort of step missed our check against measurements. Against 10 barriers from the gas to the dissociation of H₂, CH₄ and NH₃ on elemental metals, derived from experiments, r²SCAN+rVV10 was off by 0.34 eV on average (55% of their mean size), and too low in 9. Of 24 differences over 0.3 eV between those cases, r²SCAN+rVV10 had the right sign in 24, and was off by 0.26 eV (35%) on average. Most of the references are for a rigid face, where ours relaxes. That of H₂ on Ru is on the way in from the gas, where ours is a later saddle. No precursor was checked. RPBE has no dispersion term, so can put a state that dispersion binds, as it does a large adsorbed molecule, far too high. The methods' agreement is therefore also counted without it."], "members": [{"member": "Cl", "r²SCAN+rVV10": 0.07, "rev-vdW-DF2": 0.08, "RPBE": 0.11}, {"member": "H (monomer)", "r²SCAN+rVV10": 0.35, "rev-vdW-DF2": 0.39, "RPBE": 0.35}], "agreement": {"margin": 0.03, "all methods but RPBE": {"on_each_member's_sign": {"agree": 2, "disagree": 0}, "on_each_pair's_order": {"agree": 1, "disagree": 0}}, "all methods": {"on_each_member's_sign": {"agree": 2, "disagree": 0}, "on_each_pair's_order": {"agree": 1, "disagree": 0}}, "rev-vdW-DF2 against r²SCAN+rVV10": {"on_each_member's_sign": {"agree": 2, "disagree": 0}, "on_each_pair's_order": {"agree": 1, "disagree": 0}, "mean_difference": 0.025, "mean_absolute_difference_as_percent_of_the_mean_size": 11.9, "mean_absolute_difference_in_changes_between_members_as_percent_of_their_mean_size": 10.7}, "RPBE against r²SCAN+rVV10": {"on_each_member's_sign": {"agree": 2, "disagree": 0}, "on_each_pair's_order": {"agree": 1, "disagree": 0}, "mean_difference": 0.02, "mean_absolute_difference_as_percent_of_the_mean_size": 9.5, "mean_absolute_difference_in_changes_between_members_as_percent_of_their_mean_size": 14.3}}}, {"quantity": "the saddle's energy from the gas, in eV", "methods_and_checks": ["Plane-wave PAW DFT on slabs in the DFT code, with no zero-point terms. A learned potential proposed the structures, r²SCAN+rVV10 converged them, and any other method is a single point on those. This sort of step missed our check against measurements. Against 10 barriers from the gas to the dissociation of H₂, CH₄ and NH₃ on elemental metals, derived from experiments, r²SCAN+rVV10 was off by 0.34 eV on average (55% of their mean size), and too low in 9. Of 24 differences over 0.3 eV between those cases, r²SCAN+rVV10 had the right sign in 24, and was off by 0.26 eV (35%) on average. Most of the references are for a rigid face, where ours relaxes. That of H₂ on Ru is on the way in from the gas, where ours is a later saddle. No precursor was checked. RPBE has no dispersion term, so can put a state that dispersion binds, as it does a large adsorbed molecule, far too high. The methods' agreement is therefore also counted without it."], "members": [{"member": "Cl", "r²SCAN+rVV10": -2.3, "rev-vdW-DF2": -2.07, "RPBE": -0.85}, {"member": "H (monomer)", "r²SCAN+rVV10": -2.83, "rev-vdW-DF2": -2.58, "RPBE": -2.08}], "agreement": {"margin": 0.03, "all methods but RPBE": {"on_each_member's_sign": {"agree": 2, "disagree": 0}, "on_each_pair's_order": {"agree": 1, "disagree": 0}}, "all methods": {"on_each_member's_sign": {"agree": 2, "disagree": 0}, "on_each_pair's_order": {"agree": 1, "disagree": 0}}, "rev-vdW-DF2 against r²SCAN+rVV10": {"on_each_member's_sign": {"agree": 2, "disagree": 0}, "on_each_pair's_order": {"agree": 1, "disagree": 0}, "mean_difference": 0.24, "mean_absolute_difference_as_percent_of_the_mean_size": 9.4, "mean_absolute_difference_in_changes_between_members_as_percent_of_their_mean_size": 3.8}, "RPBE against r²SCAN+rVV10": {"on_each_member's_sign": {"agree": 2, "disagree": 0}, "on_each_pair's_order": {"agree": 1, "disagree": 0}, "mean_difference": 1.1, "mean_absolute_difference_as_percent_of_the_mean_size": 42.9, "mean_absolute_difference_in_changes_between_members_as_percent_of_their_mean_size": 132.1}}}, {"quantity": "the adsorption energy, in eV", "methods_and_checks": ["Plane-wave PAW DFT on slabs in the DFT code, with no zero-point terms. A learned potential proposed the structures, r²SCAN+rVV10 converged them, and any other method is a single point on those. This sort of step missed our check against measurements. Against 10 barriers from the gas to the dissociation of H₂, CH₄ and NH₃ on elemental metals, derived from experiments, r²SCAN+rVV10 was off by 0.34 eV on average (55% of their mean size), and too low in 9. Of 24 differences over 0.3 eV between those cases, r²SCAN+rVV10 had the right sign in 24, and was off by 0.26 eV (35%) on average. Most of the references are for a rigid face, where ours relaxes. That of H₂ on Ru is on the way in from the gas, where ours is a later saddle. No precursor was checked. RPBE has no dispersion term, so can put a state that dispersion binds, as it does a large adsorbed molecule, far too high. The methods' agreement is therefore also counted without it."], "members": [{"member": "Cl", "r²SCAN+rVV10": -2.37, "rev-vdW-DF2": -2.15, "RPBE": -0.95}, {"member": "H (monomer)", "r²SCAN+rVV10": -3.18, "rev-vdW-DF2": -2.97, "RPBE": -2.43}], "agreement": {"margin": 0.03, "all methods but RPBE": {"on_each_member's_sign": {"agree": 2, "disagree": 0}, "on_each_pair's_order": {"agree": 1, "disagree": 0}}, "all methods": {"on_each_member's_sign": {"agree": 2, "disagree": 0}, "on_each_pair's_order": {"agree": 1, "disagree": 0}}, "rev-vdW-DF2 against r²SCAN+rVV10": {"on_each_member's_sign": {"agree": 2, "disagree": 0}, "on_each_pair's_order": {"agree": 1, "disagree": 0}, "mean_difference": 0.215, "mean_absolute_difference_as_percent_of_the_mean_size": 7.7, "mean_absolute_difference_in_changes_between_members_as_percent_of_their_mean_size": 1.2}, "RPBE against r²SCAN+rVV10": {"on_each_member's_sign": {"agree": 2, "disagree": 0}, "on_each_pair's_order": {"agree": 1, "disagree": 0}, "mean_difference": 1.08, "mean_absolute_difference_as_percent_of_the_mean_size": 39.1, "mean_absolute_difference_in_changes_between_members_as_percent_of_their_mean_size": 82.7}}}, {"quantity": "the reaction energy, in eV", "methods_and_checks": ["Plane-wave PAW DFT on slabs in the DFT code, with no zero-point terms. A learned potential proposed the structures, r²SCAN+rVV10 converged them, and any other method is a single point on those. This sort of step missed our check against measurements. Against 10 barriers from the gas to the dissociation of H₂, CH₄ and NH₃ on elemental metals, derived from experiments, r²SCAN+rVV10 was off by 0.34 eV on average (55% of their mean size), and too low in 9. Of 24 differences over 0.3 eV between those cases, r²SCAN+rVV10 had the right sign in 24, and was off by 0.26 eV (35%) on average. Most of the references are for a rigid face, where ours relaxes. That of H₂ on Ru is on the way in from the gas, where ours is a later saddle. No precursor was checked. RPBE has no dispersion term, so can put a state that dispersion binds, as it does a large adsorbed molecule, far too high. The methods' agreement is therefore also counted without it."], "members": [{"member": "Cl", "r²SCAN+rVV10": -3.53, "rev-vdW-DF2": -3.19, "RPBE": -1.84}, {"member": "H (monomer)", "r²SCAN+rVV10": -3.49, "rev-vdW-DF2": -3.18, "RPBE": -2.63}], "agreement": {"margin": 0.03, "all methods but RPBE": {"on_each_member's_sign": {"agree": 2, "disagree": 0}, "on_each_pair's_order": {"agree": 0, "disagree": 0, "too_close_to_tell": 1}}, "all methods": {"on_each_member's_sign": {"agree": 2, "disagree": 0}, "on_each_pair's_order": {"agree": 0, "disagree": 1}}, "rev-vdW-DF2 against r²SCAN+rVV10": {"on_each_member's_sign": {"agree": 2, "disagree": 0}, "on_each_pair's_order": {"agree": 0, "disagree": 0, "too_close_to_tell": 1}, "mean_difference": 0.325, "mean_absolute_difference_as_percent_of_the_mean_size": 9.3, "mean_absolute_difference_in_changes_between_members_as_percent_of_their_mean_size": 75.0}, "RPBE against r²SCAN+rVV10": {"on_each_member's_sign": {"agree": 2, "disagree": 0}, "on_each_pair's_order": {"agree": 0, "disagree": 1}, "mean_difference": 1.27, "mean_absolute_difference_as_percent_of_the_mean_size": 36.3, "mean_absolute_difference_in_changes_between_members_as_percent_of_their_mean_size": 2075.0}}}]}